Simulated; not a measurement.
{"formula": "Ge2ON2", "space_group": "Cmc2_1", "property": "effective masses", "method": {"name": "r²SCAN without spin–orbit coupling or phonons, as the bare bands' conductivity masses, averaged over each edge's carriers at 300 K", "program": "The DFT code and BoltzTraP2 26.3.1", "known_error": "We have no test on bands as narrow as its holes', whose masses depend strongly on the functional, and whose real carriers often hop as small polarons, while in our tests the electrons' masses of 12 semiconductors were 8% off HSE06's."}, "notes": ["A carrier's mass is the harmonic mean over directions.", "The distance to the next band is the least at one k-point, among the states within 0.1 eV of the edge.", "The remaining notes are on the crystal's structure and ground state.", "A crystal with this formula and space group has been made, but this one began from another, predicted structure, and needn't have the same arrangement of atoms.", "The gap in r²SCAN is typically 20 to 30% too narrow, by our tests."], "caution": "The crystal's structure or ground state is in some doubt; see the notes after the results.", "values": {"electron_mass_mₑ": 0.32, "electron_masses_by_direction_mₑ": {"along a": 0.25, "along b": 0.34, "along c": 0.38}, "electron_density_of_states_mass_mₑ": 0.32, "effective_density_of_conduction_states_at_300_K_per_cm3": 4.5e+18, "conduction_bottom_at": "Γ", "distance_to_the_next_conduction_band_eV": 1.37, "hole_mass_mₑ": 3.7, "hole_masses_by_direction_mₑ": {"along b": 2.1, "along c": 4.3, "along a": 10}, "hole_density_of_states_mass_mₑ": 4.4, "effective_density_of_valence_states_at_300_K_per_cm3": 2.3e+20, "valence_top_at": "Γ", "distance_to_the_next_valence_band_eV": 0.13}, "structure": {"cell": {"a": 3.063, "b": 17.638, "c": 4.841}, "sites": [["Ge", "4a", 0, 0.0574, 0], ["Ge", "4a", 0, 0.2912, 0.3074], ["O", "4a", 0, 0.0337, 0.3534], ["N", "4a", 0, 0.2271, 0.6136], ["N", "4a", 0, 0.3901, 0.4239]], "relaxed_in": "r²SCAN", "starting_structure": "a calculated one from the Materials Project"}, "ground_state": {"method": "r²SCAN", "program": "dft", "energy_above_hull_meV_per_atom": 34, "magnetic_order": "none"}, "notes_on_the_results": {"notes": ["The remaining notes are on the crystal's structure and ground state.", "The crystal's relaxation moved far from the starting structure.", "Another structure of this formula, a measured one (COD 1001224) in space group Cmc2_1 too but with its atoms arranged differently, lies 30 meV per atom below the crystal."]}, "run_times": {"this_property": ["r²SCAN single point with band energies, 2 runs (10 atoms, 80 k-points): 19 s (bands at 65 k-points) and 20 s (bands at 96 k-points) on 4 vCPUs (Intel Xeon).", "r²SCAN single point with band energies, 4 runs (10 atoms, 80 k-points): from 10 s to 19 s (both of those: bands at 320 k-points) on 16 vCPUs (Intel Xeon), summing to 58 s.", "BoltzTraP2, band interpolation and Boltzmann transport (10 atoms, 3 bands, 586 irreducible k-points): 33 s on 4 vCPUs (AMD EPYC).", "Together these used 20 vCPU-minutes."]}}